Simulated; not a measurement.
{"formula": "Zr4AuN2", "space_group": "Cmcm", "property": "orbital make-up of the electronic states", "method": {"name": "r²SCAN, with Löwdin's projections of the states", "program": "our DFT code", "known_error": "In our tests on 61 crystals, our DFT code and VASP agreed within 0.05 eV on a centre and 1 point on a share nine times in ten, but another choice of orbitals often changes a share by 10 to 60% of itself, and typically moves a centre by 0.1 eV, or by 0.3 for an early metal's d and 0.7 for a metal's p."}, "notes": ["Our DFT code projects the states on free atoms' orbitals, made orthogonal by Löwdin's method, and our own script averages over energy, so counts and shares are approximate.", "A shell's centre is the mean energy of the middle 80% of its filled states, over all its element's atoms, and its marks are the means around their 10% and 90% points. Its count includes its share of the bonds, so a formally empty shell has one too.", "What a shell has below the lowest energy that is counted, as in the 2s bands of N, O and F, is left out, so its count can be short.", "Energies are from the Fermi level, and states are counted down to −12 eV. A shell may have gaps between its marks, so its centre is a mean and needn't be a level. Weight in a distant band can pull a mark far out, and the centre too.", "Densities of states are of both spins, and are converged to about 5%, except beside narrow peaks and in dips. Those at the Fermi level are averaged over about 0.1 eV, so beside a steep edge they take in its tail.", "The rest of the states lies in shells that aren't named, such as most elements' outer s, or in no orbital, as between the atoms. Most metals' empty p shells aren't projected on, so their neighbours' counts and shares take in part of that weight.", "These states are calculated without spin–orbit coupling, which would split Au 5d."], "values": {"filled_shells": {"Zr 4d": {"electrons_per_atom": 2.8, "centre_eV": -2.52, "lower_mark_eV": -5.8, "upper_mark_eV": -0.4}, "Au 5d": {"electrons_per_atom": 9.4, "centre_eV": -5.51, "lower_mark_eV": -6.1, "upper_mark_eV": -4.4}, "N 2p": {"electrons_per_atom": 4.1, "centre_eV": -4.7, "lower_mark_eV": -6.0, "upper_mark_eV": -3.6}}, "states_at_the_fermi_level_per_eV_per_atom": 0.41, "mean_states_per_eV_per_atom_in_ranges_from_the_fermi_level": {"−1.5 to 0 eV": 0.64, "−0.3 to 0 eV": 0.56, "0 to 0.3 eV": 0.31, "0 to 1.5 eV": 0.41}, "shares_at_the_fermi_level_percent": {"Zr 4d": 80, "N 2p": 6, "Au 5d": 5, "the rest": 10}, "states_at_the_fermi_level_per_eV_per_atom_of_its_element": {"Zr 4d": 0.57, "Au 5d": 0.14, "N 2p": 0.083}}, "structure": {"cell": {"a": 3.357, "b": 11.281, "c": 11.863}, "sites": [["Zr", "4a", 0, 0, 0], ["Zr", "4c", 0, 0.4192, 0.25], ["Zr", "8f", 0, 0.2596, 0.6033], ["Au", "4c", 0, 0.115, 0.25], ["N", "8f", 0, 0.3678, 0.0613]], "relaxed_in": "r²SCAN", "starting_structure": "a calculated one from the Alexandria database"}, "ground_state": {"method": "r²SCAN", "program": "our DFT code", "energy_above_hull_meV_per_atom": 31, "magnetic_order": "none"}, "notes_on_the_results": {"notes": ["Within 1.5 eV of the Fermi level the density of states, per eV and atom and averaged over about 0.1 eV, is highest (0.90) at −1.25 eV. It stays above half of that from −1.83 to −0.03 eV, which reaches beyond those 1.5 eV. Within 1.5 eV of the Fermi level it is lowest (0.28) at +0.25 eV."]}, "run_times": {"this_property": ["Our DFT code, r²SCAN single point with density of states (14 atoms, 363 k-points, 2,400-point k-mesh for the density of states): 88 s on 16 vCPUs (Intel Xeon)."]}}